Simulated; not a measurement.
{"formula": "Y3GeN2", "space_group": "P6_3/mmc", "property": "Bader charges", "method": {"name": "r²SCAN, with Bader's analysis of the density", "program": "our DFT code", "known_error": "In our tests on over 100 crystals, our DFT code's and VASP's mean charges of an element differed by 0.01 e in the median, and by about 0.3 e at most, in perchlorates, where our DFT code's match a calculation with all the electrons."}, "notes": ["Sites are numbered by element in the order of the structure's list, and are given only where an element's atoms differ by 0.05 e or more.", "A Bader charge is not an oxidation state: in a salt it's usually smaller, and in an alloy it also counts how the atoms share the space.", "Our own script averages the atoms' charges, and gives any maximum of the density on a bond between two like atoms of a non-metal or metalloid to those atoms.", "Electrons between the atoms, as in an electride, count as an atom's unless the density has a maximum there."], "structure": {"cell": {"a": 3.501, "c": 19.948}, "sites": [["Y", "2a", 0, 0, 0], ["Y", "4f", "1/3", "2/3", 0.1367], ["Ge", "2b", 0, 0, 0.25], ["N", "4f", "1/3", "2/3", 0.5726]], "relaxed_in": "r²SCAN", "starting_structure": "a calculated one from the Open Quantum Materials Database"}, "values": {"mean_charges_e": {"Y": 1.79, "Ge": -1.36, "N": -2.01}, "charges_of_unlike_sites_e": {"Y1": 1.87, "Y2": 1.75}, "mean_basin_volumes_Å3": {"Y": 14.3, "Ge": 30.0, "N": 16.4}}, "ground_state": {"method": "r²SCAN", "program": "our DFT code", "energy_above_hull_meV_per_atom": 106, "magnetic_order": "none"}, "run_times": {"this_property": ["Our DFT code, r²SCAN single point with Bader charges (12 atoms, 588 k-points): 16 s on 4 vCPUs (AMD EPYC)."]}}